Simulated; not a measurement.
{"formula": "BaZr(BO3)2", "space_group": "R-3", "property": "elastic stiffness", "method": {"name": "r²SCAN, from the stresses under strains of about 1% with the atoms relaxed, at 0 K", "program": "dft", "known_error": "In our tests of r²SCAN on semiconductors and insulators without moments, the bulk modulus was typically 6% from the measured one (167 crystals), and the shear modulus 4%, mostly too high (57)."}, "notes": ["The constants are the independent ones, in Voigt's notation, with x along a and y in the plane of a and b.", "The first three moduli are a polycrystal's, as Hill's means of Reuss's and Voigt's bounds, and they give the sound speeds and the Debye temperature. The hydrostatic bulk modulus is a single crystal's, in the limit of zero pressure. The minimum conductivity is Cahill's estimate of what vibrations alone would carry in the same solid fully disordered, at high temperature, and isn't the crystal's.", "An elastically stable crystal can still have unstable vibrations.", "The remaining notes are on the crystal's structure and ground state.", "The gap in r²SCAN is typically 20 to 30% too narrow, by our tests."], "caution": "Some of these results are doubtful; see the notes after them.", "structure": {"cell": {"a": 5.182, "c": 16.957}, "sites": [["Ba", "3a", 0, 0, 0], ["Zr", "3b", 0, 0, 0.5], ["B", "6c", 0, 0, 0.2384], ["O", "18f", 0.0345, 0.4619, 0.9066]], "relaxed_in": "r²SCAN", "starting_structure": "a calculated one from the Alexandria database"}, "values": {"bulk_modulus_GPa": 97.4, "shear_modulus_GPa": 41.0, "young_modulus_GPa": 108, "poisson_ratio": 0.32, "elastically_stable": true, "elastic_constants_GPa": {"C11": 242, "C12": 74.6, "C13": 68.4, "C33": 87.7, "C44": 24.3, "C14": 11.3, "C15": -12.4}, "density_g_per_cm3": 4.37, "hydrostatic_bulk_modulus_GPa": 84.3, "bulk_modulus_bounds_GPa": [84.3, 111], "shear_modulus_bounds_GPa": [31.4, 50.5], "universal_anisotropy_index": 3.4, "bulk_over_shear_modulus": 2.38, "young_moduli_along_x_y_z_GPa": [171, 171, 58.2], "linear_compressibilities_along_x_y_z_per_TPa": [1.05, 1.05, 9.77], "longitudinal_sound_speed_km_per_s": 5.9, "transverse_sound_speed_km_per_s": 3.06, "mean_sound_speed_km_per_s": 3.43, "debye_temperature_K": 432, "minimum_lattice_thermal_conductivity_W_per_m_K": 1.2}, "ground_state": {"method": "r²SCAN", "program": "dft", "energy_above_hull_meV_per_atom": 0, "magnetic_order": "none"}, "notes_on_the_results": {"notes": ["The crystal is so anisotropic that its polycrystal's shear modulus, and what follows from that, is only a rough guide."]}, "run_times": {"this_property": ["r²SCAN relaxation in a fixed cell for the elastic constants, 5 runs (10 atoms, 196 k-points): from 6 s (2 steps) to 18 s (5 steps) on 16 vCPUs (AMD EPYC), summing to 65 s."]}}